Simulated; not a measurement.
{"formula": "Pd12PtSn3", "space_group": "P4/mmm", "property": "Bader charges", "method": {"name": "r²SCAN, with Bader's analysis of the density", "program": "our DFT code", "known_error": "In our tests on over 100 crystals, our DFT code's and VASP's mean charges of an element differed by 0.01 e in the median, and by about 0.3 e at most, in perchlorates, where our DFT code's match a calculation with all the electrons."}, "notes": ["Sites are numbered by element in the order of the structure's list, and are given only where an element's atoms differ by 0.05 e or more.", "A Bader charge is not an oxidation state: in a salt it's usually smaller, and in an alloy it also counts how the atoms share the space.", "Our own script averages the atoms' charges, and gives any maximum of the density on a bond between two like atoms of a non-metal or metalloid to those atoms.", "Electrons between the atoms, as in an electride, count as an atom's unless the density has a maximum there.", "The values leave out spin–orbit coupling."], "values": {"mean_charges_e": {"Pd": -0.2, "Pt": -0.26, "Sn": 0.89}, "charges_of_unlike_sites_e": {"Pd1": 0.02, "Pd2": -0.3, "Pd3": -0.26, "Pd4": -0.12, "Pd5": -0.29}, "mean_basin_volumes_Å3": {"Pd": 15.7, "Pt": 17.5, "Sn": 15.3}}, "structure": {"cell": {"a": 3.996, "c": 15.78}, "sites": [["Pd", "1a", 0, 0, 0], ["Pd", "1b", 0, 0, 0.5], ["Pd", "2g", 0, 0, 0.2471], ["Pd", "4i", 0, 0.5, 0.123], ["Pd", "4i", 0, 0.5, 0.3728], ["Pt", "1c", 0.5, 0.5, 0], ["Sn", "1d", 0.5, 0.5, 0.5], ["Sn", "2h", 0.5, 0.5, 0.2456]], "relaxed_in": "r²SCAN", "starting_structure": "a calculated one from the Alexandria database"}, "ground_state": {"method": "r²SCAN", "program": "our DFT code", "energy_above_hull_meV_per_atom": 18, "magnetic_order": "none"}, "run_times": {"this_property": ["Our DFT code, r²SCAN single point with Bader charges (16 atoms, 864 k-points): 38 s on 16 vCPUs (Intel Xeon)."]}}